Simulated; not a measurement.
{"material": "amorphous Ge₂₁Te₅₈Se₂₁", "family": "selector and phase-change alloys", "design": {"base": "Te", "second": "Se", "second_percent": 21, "third": "Ge", "third_percent": 21, "fourth": null, "fourth_percent": 0}, "nominal_atomic_percent": {"Ge": 21.0, "Se": 21.0, "Te": 58.0}, "method": "One cell of this glass, which learned potentials quenched from the melt and DFT then relaxed. One cell's values scatter about the glass's. The melts were cooled under a load, which was chosen to bring six trial glasses near their measured densities. So fast a quench leaves more disorder than a real glass has, and the composition may really crystallise or unmix. VASP then calculated the cells in r²SCAN+rVV10 at one k-point, without spin. A cell counts as relaxed if no force is over 0.15 eV/Å. A learned potential proposes how the ions follow a strain or a field, and directions in which it slides are pinned. That can leave one cell's modulus a fifth too high. The moduli are Voigt's averages, an upper bound. Neighbours are counted within 0.4 Å of the sum of their covalent radii but not across four-membered rings, and their means are over the atoms. The mean bond length averages each kind of bond's median. The formation energy is from the elements' crystals and molecules, whose runs had their own cutoff and k-meshes, with no correction. The electrons' responses are plain r²SCAN's. The spectrum is of independent electrons on a finer mesh, with the empty bands raised by HSE06's shift. Tauc's line is fitted where α is 100,000 to 400,000 per cm. The index is at 1550 nm, from that spectrum alone. The index leaves out the defects' absorption, below the Tauc gap or under 0.25 eV in r²SCAN. A nearly gapless cell's index can be a fifth from the others'.", "check_against_measurements": {"summary": "Against measurements on chalcogenide films and glasses, this method's mean error, and its root-mean-square error in a change, were: density 3% low and 4% (32 cases, and 1 with no value); Young's modulus 14% low and 20% (32 cases); index 7% high and 11% (18 cases); dielectric constant κ 4% high and 24% (8 cases, and 2 with no value); Tauc gap 22% low and 29% (27 cases). Over amorphous materials of all sorts, they were 1% high and 2% for 50 bond lengths, and 1% high and 13% for 53 coordination numbers. Between like materials the Tauc gap did no better than predicting no change. There were too few cases to judge dielectric constant κ. No formation energy or thermal conductivity was compared.", "properties": {"density": {"bar": "met", "least_change_taken_as_resolved": "10%"}, "Young's modulus": {"bar": "missed, with an error in a change of 20%, against a bar of 13% and 44% for predicting no change", "least_change_taken_as_resolved": "22%"}, "refractive index": {"bar": "missed, with an error in a change of 11%, against a bar of 3.5% and 22% for predicting no change", "least_change_taken_as_resolved": "13%"}, "mean bond length": {"bar": "missed, with an error in a change of 2.7% among films, against a bar of 2% and 22% for predicting no change", "least_change_taken_as_resolved": "4%"}, "mean coordination number": {"bar": "missed, with an error in a change of 13% (15% among films), against a bar of 10% and 69% for predicting no change", "least_change_taken_as_resolved": "17%"}}, "failed": {"Tauc gap, between like materials": "an error in a change of 29%, against a bar of 9% and 24% for predicting no change"}}, "atoms_in_the_cell": {"Ge": 21, "Se": 21, "Te": 58}, "density_g_per_cm3": 5.257, "youngs_modulus_gpa": 21.871, "mean_coordination": 2.5, "mean_bond_length_angstrom": 2.62, "formation_energy_ev_per_atom": -0.002, "static_dielectric_constant": 22.245, "refractive_index": 3.92, "tauc_gap_ev": 0.926, "bulk_modulus_gpa": 14.56, "shear_modulus_gpa": 8.751, "electronic_dielectric_constant": 13.486, "hse06_gap_between_levels_at_gamma_ev": 0.698, "failures": [], "structure_from_the_learned_potential": {"cubic_cell_side_angstrom": 14.959, "positions_angstrom": {"Ge": [[4.213, 11.19, 3.578], [3.359, 14.157, 9.461], [4.008, 13.616, 1.17], [12.917, 6.195, 13.413], [11.486, 5.619, 4.223], [0.818, 7.384, 0.348], [6.214, 13.714, 13.73], [13.287, 8.942, 8.971], [4.672, 4.641, 12.117], [0.09, 6.948, 4.146], [11.7, 11.452, 7.96], [14.143, 9.641, 12.471], [8.473, 1.262, 7.924], [5.833, 11.101, 7.112], [1.748, 13.811, 3.966], [3.522, 10.945, 10.18], [6.163, 13.579, 7.054], [4.358, 0.892, 12.695], [11.203, 2.832, 14.104], [7.868, 4.009, 9.665], [0.436, 5.996, 7.944]], "Se": [[6.005, 10.253, 4.861], [13.204, 11.843, 12.247], [1.864, 7.329, 2.546], [7.094, 4.094, 11.943], [5.125, 12.728, 10.233], [3.791, 13.585, 13.421], [1.169, 12.358, 5.754], [0.276, 9.193, 10.377], [1.828, 5.694, 14.088], [9.571, 2.275, 9.756], [6.419, 14.393, 0.998], [4.172, 13.578, 3.944], [13.646, 10.349, 7.088], [13.537, 8.678, 3.536], [7.625, 14.194, 8.822], [6.633, 0.465, 12.141], [13.456, 6.986, 0.658], [11.265, 9.923, 9.762], [7.386, 11.738, 13.108], [12.203, 8.279, 12.44], [1.262, 7.4, 6.187]], "Te": [[4.016, 0.084, 7.125], [8.985, 1.64, 14.943], [9.151, 6.342, 9.474], [12.227, 2.232, 6.688], [1.359, 12.425, 9.64], [0.997, 1.298, 4.07], [13.77, 14.894, 7.044], [0.381, 13.185, 12.501], [10.396, 14.118, 14.654], [10.041, 0.587, 5.862], [8.667, 10.556, 2.476], [14.768, 4.809, 12.157], [9.376, 13.121, 12.308], [6.756, 3.152, 7.343], [6.117, 8.19, 10.641], [7.638, 4.414, 1.955], [9.411, 1.504, 2.969], [14.364, 14.2, 0.186], [12.897, 3.386, 10.59], [7.447, 6.947, 14.648], [4.257, 5.124, 8.555], [1.751, 10.372, 4.231], [12.302, 13.748, 9.073], [10.52, 5.151, 13.133], [6.214, 1.616, 4.403], [13.896, 4.635, 4.397], [11.521, 8.113, 5.036], [9.724, 4.428, 5.711], [4.688, 6.572, 14.118], [8.242, 8.419, 12.372], [0.415, 1.796, 14.601], [2.405, 1.978, 1.587], [3.866, 9.629, 7.936], [12.681, 3.434, 1.211], [7.465, 13.976, 4.858], [5.003, 6.333, 4.665], [2.761, 1.399, 10.754], [0.959, 12.448, 1.855], [5.045, 4.046, 3.063], [1.099, 9.81, 14.262], [12.457, 1.293, 12.374], [3.972, 9.218, 12.176], [0.607, 3.389, 7.884], [8.028, 10.095, 8.174], [11.889, 12.79, 3.596], [4.514, 10.846, 1.059], [8.776, 6.842, 6.788], [12.031, 0.51, 2.609], [10.27, 10.266, 0.326], [5.946, 7.71, 2.483], [8.628, 7.938, 3.375], [12.907, 6.406, 8.534], [10.669, 5.399, 1.728], [2.975, 3.696, 6.527], [12.685, 11.344, 1.43], [9.701, 11.289, 6.268], [2.268, 6.758, 9.655], [4.461, 2.869, 14.337]]}}, "structure_relaxed_by_dft": {"cubic_cell_side_angstrom": 14.953, "positions_angstrom": {"Ge": [[4.212, 11.245, 3.609], [3.344, 14.125, 9.532], [4.03, 13.685, 1.179], [12.948, 6.158, 13.358], [11.47, 5.587, 4.192], [0.842, 7.36, 0.357], [6.268, 13.693, 13.726], [13.291, 8.911, 8.978], [4.658, 4.704, 12.196], [0.097, 6.929, 4.12], [11.666, 11.44, 8.002], [14.188, 9.596, 12.444], [8.435, 1.287, 7.923], [5.815, 11.108, 7.133], [1.66, 13.807, 3.894], [3.561, 10.846, 10.156], [6.081, 13.587, 7.093], [4.361, 0.897, 12.75], [11.155, 2.826, 14.076], [7.732, 4.027, 9.669], [0.387, 5.89, 7.897]], "Se": [[6.06, 10.321, 4.83], [13.231, 11.775, 12.17], [1.893, 7.31, 2.538], [7.065, 4.095, 12.009], [5.124, 12.676, 10.244], [3.831, 13.573, 13.427], [1.051, 12.338, 5.656], [0.318, 9.088, 10.352], [1.877, 5.637, 14.136], [9.474, 2.302, 9.778], [6.506, 14.325, 1.018], [4.115, 13.62, 3.981], [13.628, 10.362, 7.115], [13.536, 8.666, 3.53], [7.546, 14.252, 8.854], [6.651, 0.492, 12.179], [13.479, 6.992, 0.621], [11.277, 9.887, 9.805], [7.524, 11.778, 13.076], [12.225, 8.26, 12.423], [1.24, 7.329, 6.186]], "Te": [[3.928, 0.1, 7.199], [8.957, 1.659, 0.076], [9.116, 6.321, 9.486], [12.218, 2.173, 6.663], [1.37, 12.33, 9.758], [0.82, 1.281, 4.044], [13.796, 14.876, 7.137], [0.351, 13.183, 12.519], [10.373, 14.168, 14.74], [10.032, 0.493, 5.928], [8.817, 10.726, 2.424], [14.755, 4.721, 12.065], [9.421, 13.292, 12.299], [6.747, 3.159, 7.184], [6.129, 8.078, 10.66], [7.759, 4.55, 1.985], [9.493, 1.404, 3.059], [14.218, 14.204, 0.199], [12.893, 3.29, 10.575], [7.42, 6.971, 14.88], [4.18, 4.901, 8.357], [1.777, 10.367, 4.2], [12.293, 13.738, 9.129], [10.538, 5.136, 13.021], [6.29, 1.671, 4.365], [13.901, 4.619, 4.367], [11.548, 8.075, 5.079], [9.63, 4.434, 5.671], [4.508, 6.511, 14.363], [8.17, 8.362, 12.502], [0.324, 1.823, 14.593], [2.209, 2.1, 1.686], [3.788, 9.665, 7.819], [12.747, 3.44, 1.099], [7.37, 14.016, 4.884], [5.176, 6.385, 4.546], [2.758, 1.388, 10.806], [1.047, 12.535, 1.674], [5.038, 4.2, 2.872], [1.152, 9.779, 14.248], [12.38, 1.218, 12.384], [3.961, 9.122, 12.154], [0.586, 3.264, 7.769], [7.978, 10.044, 8.219], [12.07, 12.772, 3.607], [4.479, 10.908, 1.062], [8.729, 6.827, 6.801], [12.136, 0.501, 2.744], [10.385, 10.36, 0.265], [6.113, 8.016, 2.441], [8.792, 8.173, 3.481], [12.87, 6.382, 8.535], [10.72, 5.442, 1.667], [2.829, 3.708, 6.243], [12.826, 11.326, 1.39], [9.681, 11.209, 6.302], [2.312, 6.672, 9.521], [4.372, 2.897, 14.364]]}}, "run_times": ["melt and quench on a learned NEP in LAMMPS, and an anneal on PET-MAD-S 1.6, 6 runs (100 atoms): 819 to 1,059 s each on 4 vCPUs (AMD EPYC).", "r²SCAN+rVV10 relaxation in VASP, 6 runs (100 atoms): 660 to 1,915 s each on 16 vCPUs (AMD EPYC, Intel Xeon).", "r²SCAN response to a field in VASP, with no result, 2 runs: 110 to 122 s each on 16 vCPUs (AMD EPYC, Intel Xeon).", "r²SCAN+rVV10 elastic constants in VASP, 6 runs (100 atoms): 901 to 1,395 s each on 16 vCPUs (AMD EPYC).", "HSE06 levels in VASP, 4 runs (100 atoms): 166 to 442 s each on 16 vCPUs (AMD EPYC).", "r²SCAN optical spectrum in VASP, 4 runs (100 atoms): 560 to 741 s each on 16 vCPUs (AMD EPYC, Intel Xeon).", "r²SCAN response to a field in VASP, 2 runs (100 atoms): 3,575 to 4,802 s each on 16 vCPUs (AMD EPYC).", "r²SCAN+rVV10 force constants in VASP, 2 runs (100 atoms): 562 to 774 s each on 16 vCPUs (AMD EPYC, Intel Xeon)."]}